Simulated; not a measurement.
{"material": "amorphous Ni₇₅P₁₅Mo₁₀", "nominal_atomic_percent": {"Mo": 10, "Ni": 75, "P": 15}, "how_its_cells_were_made": "The learned potential PET-MAD-S 1.6 cooled 6 melts of about 100 atoms (starting temperature 1700 to 1900 K) at 19 to 21 K/ps, with its pressure corrected to DFT's, to 45% of their starting temperature, and then to 300 K in a few ps. VASP, in r²SCAN at one k-point, with collinear spin from a ferromagnetic start, then relaxed each glass's atoms and volume at 0 K. So fast a quench leaves more disorder than a real glass has, and the composition may really crystallise or unmix.", "cell": "Number 1 of 6. One cell's values scatter about the glass's.", "atoms_in_the_cell": {"Mo": 10, "Ni": 73, "P": 14}, "structure": {"method": "A learned potential's quench, relaxed in r²SCAN by VASP.", "cubic_cell_side_angstrom": 10.294, "positions_angstrom": {"Mo": [[5.79, 6.81, 8.93], [0.96, 9.17, 6.38], [0.89, 5.05, 1.25], [0.45, 1.23, 7.42], [2.67, 6.81, 1.91], [10.08, 4.56, 7.25], [5.11, 7.15, 6.53], [3.32, 7.58, 9.79], [4.23, 9.14, 7.98], [4.23, 8.87, 1.98]], "Ni": [[0.14, 7.25, 8.12], [4.95, 2.99, 7.65], [8.4, 7.71, 9.74], [3.83, 5.37, 7.99], [1.93, 9.26, 1.04], [8.27, 1.52, 8.04], [4.22, 4.89, 5.53], [5.74, 8.85, 10.25], [3.04, 1.01, 7.99], [4.01, 2.5, 9.85], [6.16, 5.68, 4.51], [1.59, 1.19, 9.88], [1.14, 2.94, 5.58], [4.5, 1.25, 6.11], [3.77, 2.79, 4.18], [7.17, 2.19, 2.33], [1.64, 9.25, 8.8], [9.44, 9.57, 8.32], [5.69, 3.61, 1.01], [6.41, 7.67, 3.16], [7.03, 8.77, 7.98], [8.07, 6.44, 7.72], [6.94, 5.44, 2.2], [0.54, 6.62, 3.5], [6.25, 3.31, 5.51], [9.47, 2.34, 3.44], [9.53, 5.47, 9.59], [7.83, 3.97, 3.8], [6.05, 1.12, 4.26], [7.99, 3.91, 8.15], [8.84, 2.63, 5.9], [1.67, 1.56, 3.49], [4.49, 5.0, 2.77], [5.93, 9.67, 6.11], [4.7, 1.59, 2.03], [8.08, 5.02, 5.88], [2.27, 0.8, 5.67], [8.48, 8.77, 2.18], [3.49, 8.96, 5.58], [3.68, 0.29, 3.79], [1.95, 8.72, 3.63], [7.27, 7.7, 5.48], [6.49, 10.1, 2.03], [5.72, 0.82, 8.46], [10.03, 4.59, 4.59], [8.84, 0.94, 1.5], [9.53, 8.65, 4.51], [3.61, 4.98, 0.25], [7.27, 5.18, 10.13], [1.93, 5.21, 6.36], [0.75, 7.31, 0.06], [2.85, 3.23, 1.92], [5.12, 6.65, 1.17], [4.06, 7.08, 4.01], [0.19, 10.19, 2.74], [0.52, 2.35, 1.37], [10.28, 0.75, 4.99], [2.35, 5.07, 3.89], [7.64, 10.26, 9.92], [10.18, 6.63, 5.82], [10.17, 3.19, 9.41], [8.88, 3.99, 1.56], [8.46, 6.39, 3.89], [8.39, 10.26, 6.17], [1.94, 3.26, 7.96], [7.79, 2.57, 10.22], [1.6, 5.47, 9.01], [3.86, 0.07, 10.2], [2.51, 7.37, 7.32], [6.12, 5.01, 7.15], [8.22, 0.31, 3.76], [9.11, 6.45, 1.57], [9.98, 9.46, 0.29]], "P": [[7.11, 7.45, 1.1], [0.29, 8.12, 2.05], [2.02, 3.45, 10.12], [2.68, 0.85, 1.74], [0.98, 3.55, 3.19], [5.38, 4.35, 9.27], [3.23, 3.1, 6.27], [9.6, 1.14, 9.79], [6.73, 1.46, 6.5], [6.02, 1.28, 0.34], [8.93, 8.2, 6.73], [2.11, 7.06, 5.11], [5.73, 3.36, 3.37], [5.38, 9.25, 4.13]]}}, "density": {"method": "The volume that VASP's r²SCAN gave after the learned potential's quench.", "known_error": "Against 31 measured amorphous metals it was 3% high on average, and its root-mean-square error in a change was 9%.", "g_per_cm3": 8.64}}